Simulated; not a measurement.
{"formula": "Na5Mg2Tl4", "space_group": "P2/m", "property": "orbital make-up of the electronic states", "method": {"name": "r²SCAN, with Löwdin's projections of the states", "program": "our DFT code", "known_error": "In our tests on 61 crystals, our DFT code and VASP agreed within 0.05 eV on a centre and 1 point on a share nine times in ten, but another choice of orbitals often changes a share by 10 to 60% of itself, and typically moves a centre by 0.1 eV, or by 0.3 for an early metal's d and 0.7 for a metal's p."}, "notes": ["Our DFT code projects the states on free atoms' orbitals, made orthogonal by Löwdin's method, and our own script averages over energy, so counts and shares are approximate.", "A shell's centre is the mean energy of the middle 80% of its filled states, over all its element's atoms, and its marks are the means around their 10% and 90% points. Its count includes its share of the bonds, so a formally empty shell has one too.", "Energies are from the Fermi level, and states are counted down to −17 eV. A shell may have gaps between its marks, so its centre is a mean and needn't be a level. Weight in a distant band can pull a mark far out, and the centre too.", "Densities of states are of both spins, and are converged to about 5%, except beside narrow peaks and in dips. Those at the Fermi level are averaged over about 0.1 eV, so beside a steep edge they take in its tail.", "The rest of the states lies in shells that aren't named, such as most elements' outer s, or in no orbital, as between the atoms. Most metals' empty p shells aren't projected on, so their neighbours' counts and shares take in part of that weight.", "These states are calculated without spin–orbit coupling, which would split Tl 6p."], "values": {"filled_shells": {"Tl 6s": {"electrons_per_atom": 1.7, "centre_eV": -6.43, "lower_mark_eV": -7.9, "upper_mark_eV": -2.8}, "Tl 6p": {"electrons_per_atom": 2.6, "centre_eV": -1.6, "lower_mark_eV": -4.8, "upper_mark_eV": -0.3}}, "states_at_the_fermi_level_per_eV_per_atom": 0.37, "mean_states_per_eV_per_atom_in_ranges_from_the_fermi_level": {"−1.5 to 0 eV": 0.41, "−0.3 to 0 eV": 0.4, "0 to 0.3 eV": 0.38, "0 to 1.5 eV": 0.35}, "shares_at_the_fermi_level_percent": {"Tl 6p": 77, "Tl 6s": 7, "the rest": 16}, "states_at_the_fermi_level_per_eV_per_atom_of_its_element": {"Tl 6s": 0.075, "Tl 6p": 0.79}}, "structure": {"cell": {"a": 8.565, "b": 3.442, "c": 10.364, "beta": 95.13}, "sites": [["Na", "1a", 0, 0, 0], ["Na", "2m", 0.0336, 0, 0.3407], ["Na", "2m", 0.3567, 0, 0.8696], ["Mg", "2m", 0.4158, 0, 0.3661], ["Tl", "2n", 0.2768, 0.5, 0.5814], ["Tl", "2n", 0.2898, 0.5, 0.1402]], "relaxed_in": "r²SCAN", "starting_structure": "a calculated one from the Alexandria database"}, "ground_state": {"method": "r²SCAN", "program": "our DFT code", "energy_above_hull_meV_per_atom": 15, "magnetic_order": "none"}, "notes_on_the_results": {"notes": ["Within 1.5 eV of the Fermi level the density of states, per eV and atom and averaged over about 0.1 eV, is highest (0.53) at −0.90 eV. Within 1.5 eV of the Fermi level it is lowest (0.29) at +1.00 eV."]}, "run_times": {"this_property": ["Our DFT code, r²SCAN single point with density of states (11 atoms, 160 k-points, 1,064-point k-mesh for the density of states): 76 s on 16 vCPUs (Intel Xeon)."]}}